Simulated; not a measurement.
{"formula": "V4ReRu", "space_group": "P4/mmm", "property": "Bader charges", "method": {"name": "r²SCAN, with Bader's analysis of the density", "program": "our DFT code", "known_error": "In our tests on over 100 crystals, our DFT code's and VASP's mean charges of an element differed by 0.01 e in the median, and by about 0.3 e at most, in perchlorates, where our DFT code's match a calculation with all the electrons."}, "notes": ["A Bader charge is not an oxidation state: in a salt it's usually smaller, and in an alloy it also counts how the atoms share the space.", "Our own script averages the atoms' charges, and gives any maximum of the density on a bond between two like atoms of a non-metal or metalloid to those atoms.", "Electrons between the atoms, as in an electride, count as an atom's unless the density has a maximum there.", "The values leave out spin–orbit coupling."], "structure": {"cell": {"a": 2.982, "c": 9.026}, "sites": [["V", "2g", 0, 0, 0.3326], ["V", "2h", 0.5, 0.5, 0.1677], ["Re", "1a", 0, 0, 0], ["Ru", "1d", 0.5, 0.5, 0.5]], "relaxed_in": "r²SCAN", "starting_structure": "a calculated one from the Open Quantum Materials Database"}, "values": {"mean_charges_e": {"V": 0.65, "Re": -1.27, "Ru": -1.31}, "mean_basin_volumes_Å3": {"V": 10.7, "Re": 19.1, "Ru": 18.3}}, "ground_state": {"method": "r²SCAN", "program": "our DFT code", "energy_above_hull_meV_per_atom": 0, "magnetic_order": "none"}, "run_times": {"this_property": ["Our DFT code, r²SCAN single point with Bader charges (6 atoms, 1,152 k-points): 31 s on 4 vCPUs (Intel Xeon)."]}}